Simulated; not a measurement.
{"formula": "Li3Mg2RhO6", "space_group": "C2/m", "property": "band gap", "method": {"name": "HSE06, without phonons or spin–orbit coupling", "program": "dft", "known_error": "In our one test on a magnet of a 4d or 5d metal HSE06's gap was about 2 eV wider than the measured one, and in 44 magnetic insulators of 3d metals it missed by 0.7 eV on average."}, "notes": ["Whether the gap is direct is judged in the zone of the magnetic cell, which is twice as large as the crystal's primitive cell and folds its bands.", "The remaining notes are on the crystal's structure and ground state.", "r²SCAN can choose the wrong magnetic order, or give one to a crystal that really has none."], "caution": "Some of these results are doubtful; see the notes after them.", "structure": {"cell": {"a": 5.105, "b": 8.886, "c": 5.078, "beta": 109.34}, "sites": [["Li", "2a", 0, 0, 0], ["Li", "4g", 0, 0.335, 0], ["Mg", "4h", 0, 0.1684, 0.5], ["Rh", "2d", 0, 0.5, 0.5], ["O", "4i", 0.26, 0, 0.7271], ["O", "8j", 0.2372, 0.3398, 0.7339]], "relaxed_in": "r²SCAN", "starting_structure": "a calculated one from the Open Quantum Materials Database"}, "values": {"band_gap_eV": 1.44, "gap_type": "indirect", "least_direct_gap_eV": 1.54}, "ground_state": {"method": "r²SCAN", "program": "dft", "energy_above_hull_meV_per_atom": 12, "band_gap_eV": 0.08, "magnetic_order": "antiferromagnetic"}, "notes_on_the_results": {"notes": ["HSE06 can hold up moments and open a false gap in a compound of a 4d or 5d metal that is really a metal, as many ruthenates and molybdates are.", "The remaining notes are on the crystal's structure and ground state.", "The ground state leaves out spin–orbit coupling, which is strong on Rh, and can change or remove the moments, and with them the order and any gap."]}, "run_times": {"this_property": ["HSE06 single point with band energies (24 atoms, 32 k-points, bands at 7 k-points, spin-polarised): 80 s on 16 vCPUs (Intel Xeon)."]}}